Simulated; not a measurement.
{"material": "amorphous Hf₇₄Al₁₉Si₇ oxide", "nominal_atomic_percent": {"Al": 6.54, "Hf": 25.47, "O": 65.58, "Si": 2.41}, "how_its_cells_were_made": "The learned potential PET-MAD-S 1.6 cooled 6 melts of about 99 atoms (starting temperature 4100 to 4500 K) at 91 to 99 K/ps, with its pressure corrected to DFT's, to 45% of their starting temperature, and then to 300 K in a few ps. VASP, in r²SCAN+rVV10 without spin, then relaxed each glass's atoms and volume at 0 K. Springs kept the hot anions from pairing. So fast a quench leaves more disorder than a real glass has, and the composition may really crystallise or unmix.", "cell": "Number 2 of 6. One cell's values scatter about the glass's.", "atoms_in_the_cell": {"Al": 6, "Hf": 25, "O": 63, "Si": 2}, "structure": {"method": "A learned potential's quench, last relaxed in r²SCAN+rVV10 by our DFT code.", "cubic_cell_side_angstrom": 10.482, "positions_angstrom": {"Al": [[2.86, 5.47, 3.63], [0.74, 2.49, 5.75], [5.68, 6.5, 8.15], [9.01, 8.64, 6.95], [4.66, 10.45, 2.1], [9.5, 1.98, 10.36]], "Hf": [[4.55, 4.73, 0.47], [4.21, 8.26, 5.27], [4.87, 1.82, 9.71], [1.68, 9.94, 7.03], [6.86, 9.58, 9.16], [7.95, 0.17, 1.31], [0.49, 5.98, 5.76], [5.43, 0.94, 6.81], [9.62, 6.07, 2.59], [8.29, 3.48, 4.8], [9.23, 6.76, 9.38], [0.54, 3.66, 8.48], [7.13, 3.93, 8.33], [3.76, 3.94, 6.66], [7.32, 10.1, 4.61], [8.69, 1.27, 7.51], [6.27, 7.84, 1.83], [5.14, 3.53, 3.58], [3.17, 1.22, 4.49], [1.9, 8.58, 3.27], [1.91, 1.19, 0.59], [3.69, 9.14, 9.74], [0.06, 0.76, 3.36], [2.38, 6.35, 8.46], [7.11, 6.66, 4.86]], "O": [[6.11, 4.01, 1.79], [6.7, 1.91, 8.16], [2.39, 2.93, 5.4], [7.64, 8.8, 0.58], [8.13, 8.41, 5.42], [8.59, 0.3, 3.22], [5.59, 7.19, 6.41], [3.63, 4.59, 2.31], [9.05, 5.65, 4.85], [5.84, 3.61, 9.88], [7.37, 5.92, 8.7], [10.13, 0.82, 1.22], [3.53, 9.82, 3.49], [1.06, 5.61, 3.82], [0.45, 5.66, 8.98], [6.32, 0.59, 0.2], [1.87, 1.41, 2.63], [8.11, 2.34, 0.95], [2.43, 4.19, 8.23], [4.19, 5.86, 9.14], [10.03, 2.5, 4.42], [2.39, 7.48, 10.27], [1.21, 0.74, 5.17], [3.4, 0.27, 6.34], [8.72, 0.58, 9.49], [0.71, 2.54, 10.17], [5.72, 7.71, 3.87], [7.28, 10.15, 7.25], [2.1, 10.46, 9.12], [4.51, 1.66, 2.92], [5.63, 6.31, 0.92], [0.27, 1.91, 7.38], [7.96, 7.1, 2.97], [6.63, 4.73, 4.53], [4.2, 2.3, 7.85], [2.44, 5.97, 6.46], [3.81, 0.46, 0.52], [3.28, 7.15, 3.71], [9.01, 3.24, 9.11], [7.1, 2.5, 3.39], [4.64, 8.83, 1.16], [10.37, 8.29, 10.03], [2.88, 8.32, 7.86], [10.01, 10.06, 6.98], [6.37, 10.03, 2.67], [5.51, 8.08, 9.07], [3.4, 2.87, 0.16], [8.78, 4.22, 2.65], [9.13, 6.0, 0.7], [4.94, 10.43, 8.61], [0.3, 4.18, 6.44], [8.25, 8.27, 8.47], [8.27, 3.43, 6.75], [0.16, 9.31, 3.66], [10.15, 7.27, 7.04], [1.76, 9.49, 1.24], [4.87, 2.37, 5.37], [5.45, 9.95, 5.31], [5.57, 4.74, 7.28], [2.1, 8.59, 5.41], [7.68, 1.34, 5.58], [4.02, 4.78, 4.77], [0.79, 7.28, 1.9]], "Si": [[1.1, 8.15, 0.55], [7.55, 3.34, 2.05]]}}, "density": {"method": "The volume that VASP's r²SCAN+rVV10 gave after the learned potential's quench.", "known_error": "It was 4% from the measured density (root mean square) in 45 oxide glasses and dense films.", "g_per_cm3": 8.2}, "thermal_conductivity": {"method": "Calculated by the harmonic theory of Allen and Feldman, in r²SCAN+rVV10 without spin, by our plane-wave PAW DFT code. That relaxed the cell's atoms again at its volume, to 0.003 eV/Å, and found its force constants by perturbation theory, at 500 eV and Γ. They were interpolated to 4×4×4 wavevectors, with the long-ranged forces of the Born charges. A mode's diffusivity sums its couplings to the others by the heat flux, and we gave that sum's delta function a Gaussian's standard deviation of 1.3 meV, which is four spacings of the lower half of the modes. The modes have Bose–Einstein statistics, and the structure is frozen at every temperature. Anharmonicity, the long free paths of sound waves, any electrons' heat and a film's interfaces are left out.", "known_error": "It usually reads low, and it failed its check on films. For about 55 bulk oxide glasses at room temperature, it gave a median 0.8 of the measured value, and 0.65 to 1.1 for eight in ten. About a quarter of those were measured as diffusivities, which we multiplied by our own heat capacities. For 19 oxide and nitride films the median was 0.8 too, but that range was 0.5 to 1.6, and it predicted the changes between one laboratory's films no better than assuming none. In–Zn and In–Ga–Zn oxides read 0.45 to 0.75, and no oxide of Hf or Zr could be checked. Other temperatures are nearly unchecked, and the cold values can be much lower still, as Si₃N₄'s was at 100 K.", "cautions": ["Some of these results are doubtful; see the notes after them."], "at_300_k_w_per_m_k": 0.813, "along_x_y_and_z_at_300_k_w_per_m_k": [0.812, 0.758, 0.868], "by_temperature_w_per_m_k": {"100 K": 0.392, "150 K": 0.543, "200 K": 0.661, "250 K": 0.749, "300 K": 0.813, "400 K": 0.895, "500 K": 0.941, "600 K": 0.969}, "notes_on_the_results": {"cautions": ["In this cell, some interpolated modes away from Γ are imaginary, and are left out."]}}, "dielectric_response": {"method": "Perturbation theory in r²SCAN+rVV10 by our DFT code, on a shifted 2×2×2 mesh, with the ions' part from the harmonic modes at Γ. One soft mode can dominate that part in a cell.", "known_error": "These weren't themselves checked against measurements. In 356 oxide cells both constants were a median 2% above those of a method in VASP, whose static constant erred by about 25% against measured oxides. That one was 1.6 to 1.8 times too high for five of nine films with much La or Zr, and only 0.4 to 0.6 of the four highest measured constants, those of Nb₂O₅, SrTa₂O₆, LaLuO₃ and a bismuth borate.", "electronic_dielectric_constant": 4.04, "static_dielectric_constant": 19.0, "mean_born_charges_e": {"Al": 3.04, "Hf": 4.9, "O": -2.34, "Si": 3.33}}, "run_times": ["r²SCAN+rVV10 relaxation, perturbation theory with a field and Allen–Feldman sums in our DFT code (96 atoms): 630 s on 16 vCPUs (AMD EPYC)."]}